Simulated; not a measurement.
{"formula": "MgZr3PdPt2In2", "space_group": "Amm2", "property": "surface energy and work function", "of": {"face": "(0 1 1)", "terminations": ["In, with Pt at 0.53 Å beneath it as cut", "ZrPdIn, with Mg at 1.61 Å beneath it as cut"]}, "method": {"name": "r²SCAN on a slab", "program": "dft", "known_error": "In our r²SCAN tests, work functions were 0.2 eV too low on average and up to 0.7 (37 faces of 16 crystals), and five elements' mean surface energies within 21% of measurement; compounds' are untested."}, "notes": ["The surface stress is rough: in our test on one face of a metal, it went from 0.8 to 1.9 N/m with the mesh and the thickness.", "The slab's two sides differ, so its energy and stress are their means, and any pair of numbers is in the order of the terminations.", "The slab is bare and stoichiometric. A learned potential (PET-OMat) chose its cut and starting positions, from which r²SCAN relaxed it, with its middle held. A reconstruction may have been missed, and no other thickness was tried.", "The values leave out spin–orbit coupling."], "values": {"mean_surface_energy_J_per_m2": 1.58, "work_function_eV": [4.52, 4.21], "mean_tensile_surface_stress_averaged_over_directions_N_per_m": 2.1, "outer_atoms_move_out_from_slab_middle_A": [{"In": 0.15}, {"Zr": -0.21, "In": 0.33, "Pd": -0.12}]}, "structure": {"cell": {"a": 3.575, "b": 13.133, "c": 7.392}, "sites": [["Mg", "2a", 0, 0, 0], ["Zr", "2b", 0.5, 0, 0.3338], ["Zr", "4e", 0.5, 0.1997, 0.9545], ["Pd", "2b", 0.5, 0, 0.7464], ["Pt", "4d", 0, 0.1629, 0.2378], ["In", "4d", 0, 0.1329, 0.6154]], "relaxed_in": "r²SCAN", "starting_structure": "a calculated one from the Open Quantum Materials Database", "slab": {"atoms": 18, "thickness_A": 12.9, "surface_cell": {"a": 3.57, "b": 7.54, "gamma": 90.0}}}, "ground_state": {"method": "r²SCAN", "program": "dft", "energy_above_hull_meV_per_atom": 21, "magnetic_order": "none"}, "notes_on_the_results": {"notes": ["The cut breaks 14.8 Zr–In (3.20 to 3.25 Å), 7.4 Pd–In (2.68 Å), 7.4 Zr–Pt (3.00 Å), 3.7 Pt–In (2.82 Å) and 3.7 Zr–Pd (3.05 Å) bonds per nm², for the two new faces together.", "Another cut of this face gives 1.64 J/m², as the mean of its two sides."]}, "run_times": {"this_property": ["The learned potential PET-OMat, first guess at the structure, which DFT may not use (9 atoms): 7 s on 4 vCPUs (AMD EPYC).", "The learned potential PET-OMat, screening and relaxations of candidate slabs, 3 runs (at most 112 atoms): from 37 s (1 face) to 4.5 min (12 faces) on 16 vCPUs (AMD EPYC), summing to 5.9 min.", "r²SCAN relaxation in a fixed cell, 5 runs (cell with vacuum): from 16 s (18 atoms, 55 k-points, 5 steps) to 8.6 min (72 atoms, 15 k-points, 6 steps) on 16 vCPUs, summing to 14 min.", "r²SCAN single point, 10 runs: from 21 s (9 atoms, 1,280 k-points) to 2.5 min (72 atoms, 28 k-points, cell with vacuum) on 16 vCPUs, summing to 14 min.", "Together these used 9.1 vCPU-hours.", "These runs were for 5 cuts of its faces together."]}}